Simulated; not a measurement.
{"formula": "YbRu2O6", "space_group": "P-31m", "property": "magnetic ground state among collinear orders", "method": {"name": "r²SCAN", "program": "dft", "known_error": "On compounds of Ce, Yb and the actinides in our tests, it told rightly whether a magnet has a net moment or is an antiferromagnet in 29 of 41, and gave moments to 30 of 43 that have no magnetic order. Its competing phases and elements may have used any of our builds. Put on one zero, their energies agreed within 0.13 meV per atom in nine of ten, but about one magnetic run in fifty ended in another state."}, "notes": ["The moments are spins alone, and a site's is that within a sphere whose radius is about 0.4 of its atom's shortest bond. That holds only a third to three quarters of a 4d or 5d ion's spin.", "The values with spin–orbit coupling rest on a further run, with no atom moved and the spins started along c. All the others leave it out.", "r²SCAN binds trivalent Yb too weakly, by about 0.6 eV for each Yb atom beyond its usual error, and divalent YbCl₂ by 0.4, in our tests against measurement. It also puts Yb's filled 4f levels too high, which narrows the gap of a compound of divalent Yb or closes it.", "Beside the open 4f shell of trivalent Ce, Eu or Yb, the gap in r²SCAN usually opens at the 4f levels, and was 4 to 8 times too narrow in our tests on five oxides.", "The magnetic orders were compared without spin–orbit coupling, which is strong on Ru, and can change which is lowest."], "caution": "Some of these results are doubtful; see the notes after them.", "structure": {"cell": {"a": 5.081, "c": 4.868}, "sites": [["Yb", "1a", 0, 0, 0], ["Ru", "2d", "1/3", "2/3", 0.5], ["O", "6k", 0.3546, 0, 0.2777]], "relaxed_in": "r²SCAN", "starting_structure": "a guess, made by putting other elements into another crystal's structure, and relaxing or resizing it with learned potentials"}, "values": {"magnetic_order": "antiferromagnetic", "kind_of_order_is_decided_in_this_method": false, "net_moment_μB_per_formula_unit": 0.0, "site_moments_μB": {"Yb": [0.78, -0.78], "Ru": [1.34, -1.34], "O": [0.19, -0.19, 0.07, -0.07]}, "with_spin_orbit": {"sizes_of_spin_moments_μB": {"Yb": 0.7, "Ru": 1.33, "O": {"from": 0.07, "to": 0.19}}}, "without_it_on_the_same_k_points": {"sizes_of_spin_moments_μB": {"Yb": 0.78, "Ru": 1.34, "O": {"from": 0.07, "to": 0.19}}}, "list_of_orders": [{"order": "the ground state's order (spins opposed in 1/3 of the Ru–Ru pairs at 2.93 Å, all at 4.87 Å and half of the Ru–Yb pairs at 3.81 Å)", "energy_meV_per_magnetic_atom": -22}, {"order": "spins opposed in 2/3 of the Ru–Ru pairs at 2.93 Å, all at 4.87 Å and half of the Ru–Yb pairs at 3.81 Å", "energy_meV_per_magnetic_atom": -3.9}, {"order": "parallel spins", "energy_meV_per_magnetic_atom": 0}, {"order": "spins opposed in all of the Ru–Ru pairs at 2.93 Å, all at 4.87 Å and half of the Ru–Yb pairs at 3.81 Å (0.6 μB on Yb)", "energy_meV_per_magnetic_atom": 29}, {"order": "Ru opposed to Yb (spins opposed in none of the Ru–Ru pairs at 2.93 Å, none at 4.87 Å and all of the Ru–Yb pairs at 3.81 Å)", "energy_meV_per_magnetic_atom": 38}]}, "ground_state": {"method": "r²SCAN", "program": "dft", "energy_above_hull_meV_per_atom": 9}, "notes_on_the_results": {"notes": ["By their coarse meshes of k-points, the list's energies can be several meV off.", "The magnetic order is undecided, since the states that were compared may fill their orbitals differently. The values are for the one that ends lowest. Ru spins are opposed in 1/3 of the Ru–Ru pairs at 2.93 Å. Yb spins are opposed in all of the Yb–Yb pairs at 4.87 Å and in 2/3 at 5.08 Å.", "This is the lowest state, but for one that is told of below, found from 22 collinear starts. The list's distances and energies, per Yb or Ru atom, are from rougher runs with fewer k-points, on one structure close to the final one. With the two compared states relaxed and with the full k-points, this state lies 25 meV per Yb or Ru atom below the state that parallel spins led to. Some spins of a parallel start turned over by themselves, so there is no relaxed parallel state to compare with. The list leaves out further states, from +16.9 up.", "An earlier run with moments ended about 51 meV per atom below the ground state that is given, in a state of the electrons that the final runs didn't find again. So the crystal's energy is probably too high by about that, and the differences between its magnetic orders are in doubt.", "In its magnetic order, a distortion strains the crystal by up to 1.3% and shifts atoms by up to 0.07 Å, which is averaged out in the structure that is given. Before that averaging, Ru has 6 O at 1.94 to 2.00 Å; Yb has 6 O (2 at 2.24 and 4 at 2.26 Å)."]}}